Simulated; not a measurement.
{"formula": "WNi9Ge2", "space_group": "P4/mmm", "property": "optical response and colour of a metal", "method": {"name": "r²SCAN", "program": "dft", "known_error": "In our tests on 21 metals, its reflectance near 633 nm missed the measured one by 4 percentage points in the median, but by 19 to 28 in copper, TiN and AuAl₂, and in an earlier test by 38 in VN."}, "notes": ["The spectrum is that of independent particles, without local fields or spin–orbit coupling. The free electrons' damping isn't calculated, but taken as 0.1 eV. The transitions between bands are smeared by 0.1 eV, and their lifetimes, which would smooth peaks and dips, are left out.", "A reflectance is a flat surface's at normal incidence, and the colour is that of its mirror reflection in daylight. They and ε are means over polarisations. The film is free-standing and has that mean ε, and the sunlight is AM1.5G. The sphere is far smaller than the wavelength, and a value for a range is a mean over photon energy.", "The lowest plasmon is taken as the first energy at which ε₁ rises through zero with an ε₂ under 2, or under 5 if that zero is sharp. The strongest peak of energy loss can lie far higher. Over 8 eV ε₁ often grazes zero, so the plasmon can be many eV wide, and another zero could have counted. Its energy hasn't been tested against measurement."], "values": {"unscreened_plasma_energy_of_free_electrons_eV": 2.67, "least_unscreened_plasma_energy_over_polarisations_eV": 1.71, "polarisation_of_plasmon_and_onset": "across c", "lowest_plasmon_eV": 17.89, "interband_onset_eV": null, "reflectance_percent": {"450 nm": 57, "550 nm": 59, "633 nm": 65, "650 nm": 66}, "permittivity_at_633_nm": {"ε1": -9.0, "ε2": 29}, "interband_ε2": {"0.5 eV": 40, "0.75 eV": 49, "1 eV": 51, "1.25 eV": 54, "1.5 eV": 53, "2 eV": 27, "3 eV": 17, "5 eV": 8.8}, "plasmonic_quality_−ε1/ε2_at_633_nm": 0.31, "colour_CIELAB": {"L*": 82, "a*": 2, "b*": 2, "C*": 3}, "sunlight_absorbed_by_an_opaque_piece_percent": 37, "daylight_through_a_10_nm_film_percent": 17, "width_of_hyperbolic_range_eV": 0.0, "absorption_of_a_small_sphere_in_water_um2_per_um3": {"400 to 700 nm": 12, "700 to 1350 nm": 2.7}, "mean_interband_ε2_from_800_to_2500_nm": 51}, "structure": {"cell": {"a": 3.558, "c": 10.671}, "sites": [["W", "1a", 0, 0, 0], ["Ni", "1c", 0.5, 0.5, 0], ["Ni", "2e", 0, 0.5, 0.5], ["Ni", "2h", 0.5, 0.5, 0.3331], ["Ni", "4i", 0, 0.5, 0.1669], ["Ge", "2g", 0, 0, 0.3395]], "relaxed_in": "r²SCAN", "starting_structure": "a calculated one from the Alexandria database"}, "ground_state": {"method": "r²SCAN", "program": "dft", "energy_above_hull_meV_per_atom": 37, "magnetic_order": "none"}, "notes_on_the_results": {"notes": ["The free electrons' plasma energy is 2.67 eV (3.0 across c and 1.7 along c). The plasmon is given for light polarised across c, where the crystal conducts best. That polarisation's ε₁ first rises through zero at 0.49 eV, but with an ε₂ of 46 that is too damped to count as a plasmon. The lowest zero that is sharp, or has little loss, is the plasmon at 17.89 eV.", "Up to 8 eV, the mean ε₂ of the transitions between bands has a local peak of 59 at 1.4 eV. For light polarised across c, the ε₂ of the transitions between bands is already over 1 at 0.3 eV, the lowest energy that is looked at, so no onset is given. A clear window, in which it stays under 1 just above the plasmon, is looked for only where the plasmon lies under 5 eV.", "At 633 nm, depending on the polarisation, it reflects 68% across c and 60% along c, a contrast of 8 points.", "The absorption of a small sphere of it in water has no strong, clear peak between 0.5 and 5 eV, but rises to 56 μm² per μm³ by 5 eV. The sphere's plasmon needs ε₁ near −3.5 and a small ε₂.", "From 2.13 eV to 2.36 eV, ε₁ is negative for one polarisation and positive for another, and that is the widest of several such stretches. But to count as hyperbolic it has to be larger in size than ε₂ in both, and no such range is 0.05 eV wide. Within that stretch it comes nearest at 2.28 eV, where ε is −4.6 + 24i across c and 0.75 + 25i along c."]}, "run_times": {"this_property": ["r²SCAN single point with independent-particle optics (12 atoms, 432 k-points, 200 bands, k·p interpolation between the k-points): 4.3 min on 4 vCPUs (Intel Xeon)."]}}